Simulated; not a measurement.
{"formula": "Hf3VIn2C2", "space_group": "P3m1", "property": "altermagnetism and spin splitting", "method": {"name": "r²SCAN", "program": "dft", "known_error": "Its classing of a given order agreed with a second analysis for all 137 antiferromagnets in our tests, so it is as sure as the calculated order and structure."}, "notes": ["The values leave out spin–orbit coupling.", "The remaining notes are on the crystal's structure and ground state.", "r²SCAN can give a metal moments that are too large, or that the real one lacks, and can choose the wrong order."], "caution": "The crystal's structure or ground state is in some doubt; see the notes after the results.", "values": {"is_altermagnet": false, "largest_spin_moment_within_a_sphere_μB": 0.92}, "structure": {"cell": {"a": 3.265, "c": 14.426}, "sites": [["Hf", "1a", 0, 0, 0], ["Hf", "1a", 0, 0, 0.3467], ["Hf", "1b", "1/3", "2/3", 0.5177], ["V", "1b", "1/3", "2/3", 0.8488], ["In", "1a", 0, 0, 0.691], ["In", "1b", "1/3", "2/3", 0.1738], ["C", "1c", "2/3", "1/3", 0.4316], ["C", "1c", "2/3", "1/3", 0.9163]], "relaxed_in": "r²SCAN", "starting_structure": "a calculated one from the Open Quantum Materials Database"}, "ground_state": {"method": "r²SCAN", "program": "dft", "energy_above_hull_meV_per_atom": 45, "magnetic_order": "antiferromagnetic"}, "notes_on_the_results": {"notes": ["In the calculated order, spins are opposed in 2/3 of the V–V pairs at 3.27 Å. The real crystal's pattern can be another.", "It isn't an altermagnet, since a translation takes one spin's atoms to the other's, which makes the two spins' bands the same at every k-point. None of the orders that were searched is one.", "The remaining notes are on the crystal's structure and ground state.", "In its magnetic order, a distortion shifts atoms by up to 0.01 Å, which is averaged out in the structure that is given."]}}